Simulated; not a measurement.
{"material": "rutile TiO₂ with 2 La for Ti and 1 O vacancy in 8 formula units, in the lowest arrangement found, as a (110) film at +2% biaxial strain", "wanted": "its permittivity, soft modes and gap, as a capacitor's dielectric", "series": ["rutile TiO₂ with 2 M for Ti and 1 O vacancy in 8 formula units, in the lowest arrangement found, as a (110) film at +2% biaxial strain: M changes", "rutile TiO₂ with 2 La for Ti and 1 O vacancy in 8 formula units, in the lowest arrangement found, as a (110) film under biaxial strain: the strain changes", "rutile TiO₂ with 2 La for Ti and 1 O vacancy in 8 formula units, in the lowest arrangement found, as a (hkl) film at +2% biaxial strain: the film's plane changes"], "method": "Plane-wave PAW DFT in VASP 6.6.1 (a patched build, r10), at 0 K and without spin, in a neutral periodic cell, Ti₆La₂O₁₅. It has a cutoff of 600 eV, mostly the GW potentials, a correction for Pulay stress, and 16 k-points, moved a quarter of a step off Γ. The learned potential PET-MAD relaxed all 16 distinct arrangements of the added and missing atoms, and the film keeps the stress-free cell's. It then searched for distortions from 33 shaken starts, and PBEsol relaxed its lowest minimum. The arrangements had two searches, of which the second and longer favoured symmetric ones, and replaced the first only if PBEsol put it 3 meV per formula unit lower. Each functional relaxed the atoms and the lattice itself, and went on downhill wherever a vibration at Γ was unstable, alone or with a strain, whose stiffness was taken from the learned potential. So only distortions with this cell's period were tried. The film is a bulk cell with no surfaces, which can stretch and shear out of its plane. Its strain is counted from the stress-free cell's lattice in the same functional, with the shear that its dopants' order gives it, and is positive in tension. Force constants are by central differences: along all 66 directions in PBEsol, and along the soft and polar ones (14 in r²SCAN+rVV10 and 19 in the LDA) in the others, with PBEsol's between the rest. Optical permittivities and Born charges are by perturbation theory, which VASP doesn't have for meta-GGAs. So each permittivity that is labelled r²SCAN+rVV10 has that functional's structure and forces, but PBEsol's optical part and Born charges on that structure. For fields of 1 MV/cm, the atoms are relaxed at fixed strain under the field's forces on their zero-field Born charges, with the symmetry that the field leaves. Gaps are on a finer mesh through Γ. A hybrid's is for the r²SCAN+rVV10 structure, as PBEsol's gap there plus the hybrid's change from it on a coarse mesh. The dielectric-dependent hybrid is PBE0 with its share of exact exchange set to 1 over PBEsol's mean optical permittivity there.", "definitions": "Permittivities are relative and at fixed strain, for one domain with classical ions at 0 K, and have no part from moving walls, hopping defects or carriers. a, b and c are the conventional axes of the ideal rutile structure, as this cell deforms them. Where it shears them, values along a, b and c are along the three perpendicular directions that lie nearest to them. A mean is a third of the trace. A numerical range is for every force constant being 0.1 eV/Å² stiffer or softer, and a permittivity is given as over a value where a direction that carries a dipole is too flat to resolve. The permittivity between two fields is the change in electric displacement over the change in field, each applied to the relaxed cell. An axis's soft mode is the lowest transverse vibration that gives at least a tenth of the ions' permittivity along it, or else the one that gives most. Where several give about a tenth, a slight change in the forces can change which that is. Even with no strain, a film's plane can split equal vibrations, and so their share. A negative frequency is an imaginary one. A polar distortion is one that allows a polarisation which the ions on their ideal sites wouldn't, and may be only a dopant's off-centring. Shifts are from the nearest ideal sites, less the anions' mean shift. Their polarisation has no part from the electrons, and includes that of the atoms that move around a dopant or vacancy, which isn't ferroelectricity. Space groups hold within 0.012 Å, and coordinations are Hoppe's effective ones. A cell's framework is the bonds of the cations on Ti's sites, up to 1.3 times each one's mean length. The cell counts as its phase while it keeps most of the ideal framework's bonds, gains few others, and keeps roughly its shape, so it may be tilted, distorted, or rebuilt around a dopant.", "known_errors": ["Against measurements, where the first method is judged by marks that were set beforehand. In these checks alone, a cell with any polar distortion counts as having a 1/ε of 0, since none of the measured crystals is ferroelectric.", "1/ε of rutile, anatase, SnO₂ and GeO₂ at room temperature, in r²SCAN+rVV10, PBEsol and the LDA: 7 values are off by a mean 27%, 31% and 21%, or with signs −23%, −31% and −19% (mark 20%). That misses.", "1/ε of rutile, titanates and BaZrO₃ under 50 K, in r²SCAN+rVV10, PBEsol and the LDA: 6 values are off by a mean 32%, 49% and 31%, or with signs −27%, −49% and −2.7% (mark 20%). That misses.", "1/ε between undoped oxides or their axes, in r²SCAN+rVV10, PBEsol and the LDA: 20 changes are off by 23%, 24% and 26% of their mean size (mark 50%); the sign is right in 20, 20 and 20 of 20 (mark 80%). That passes. Scored again afterwards, with each polar cell's own permittivity: 20 changes are off by 24%, 26% and 26% of their mean size; the sign is right in 20, 19 and 20 of 20.", "1/ε with doping or alloying, in rutile, perovskites and MgO, where Al in rutile has only a sign, in r²SCAN+rVV10, PBEsol and the LDA: 7 changes are off by 132%, 122% and 136% of their mean size (mark 50%); the sign is right in 8, 5 and 7 of 10 (mark 80%). That misses. Scored again afterwards, with each polar cell's own permittivity: 7 changes are off by 62%, 72% and 63% of their mean size; the sign is right in 8, 6 and 7 of 10.", "Anatase's soft mode under strain, with no measurement on strained rutile, in r²SCAN+rVV10, PBEsol and the LDA: 3 changes are off by 113%, 121% and 62% of their mean size (mark 50%); the sign is right in 3, 3 and 3 of 3 (mark 100%). That misses.", "SrTiO₃'s permittivity between ±1 MV/cm at room temperature, from a fit that is probably extrapolated, and which of two directions in rutile a field lowers more, in r²SCAN+rVV10, PBEsol and the LDA: 1 value is off by 39%, 54% and 17%, or with signs 39%, 54% and 17% (mark 30%); the sign is right in 1, 1 and 1 of 1 (mark 100%). That misses.", "Undoped oxides' soft modes at room temperature, in r²SCAN+rVV10, PBEsol and the LDA: 11 values are off by a mean 17%, 27% and 15%, or with signs −14%, −27% and −9% (mark 15%). That misses.", "Lattice constants from rutile to RuO₂, IrO₂ and SnO₂, in r²SCAN+rVV10, PBEsol and the LDA: 6 changes are off by 10%, 17% and 16% of their mean size (mark 20%); the sign is right in 6, 6 and 6 of 6 (mark 100%). That passes.", "Undoped oxides' lattice constants at room temperature, in r²SCAN+rVV10, PBEsol and the LDA: 12 values are off by a mean 0.2%, 0.3% and 1.2%, or with signs −0.2%, −0.3% and −1.2% (mark 0.5%). That passes.", "Undoped oxides' optical permittivity, which for the first method is PBEsol's on its structure, in r²SCAN+rVV10, PBEsol and the LDA: 7 values are off by a mean 15%, 16% and 15%, or with signs 15%, 16% and 15% (mark 10%). That misses.", "Undoped oxides' gaps, mostly optical ones, in HSE06, the dielectric-dependent hybrid, r²SCAN+rVV10, PBEsol and the LDA: 18 values are off by a mean 8%, 6%, 29%, 42% and 40%, or with signs −2.6%, 3.0%, −29%, −42% and −40% (mark 10%); 11 changes are off by 38%, 20%, 38%, 48% and 43% of their mean size (mark 50%); the sign is right in 10, 11, 10, 9 and 10 of 11 (mark 80%). That passes.", "Undoped rutile TiO₂ is much too soft here. Its permittivity in r²SCAN+rVV10 is about 270 along a and 440 along c, against a measured 90 and 167 at room temperature, and 115 and 251 at 4 K (Samara and Peercy). So it probably turns polar too readily with strain or dopants. In PBEsol even the stress-free crystal distorts, by its vibration at (½, ½, ¼), which the real one doesn't.", "A ferroelectric cell's permittivity is that of one frozen domain. So a dopant or strain that makes it more polar can lower it here, and yet raise it at room temperature, by bringing the Curie point nearer. No such permittivity has a check against measurements.", "A finer k-mesh moved a soft mode's force constant by up to 0.1 eV/Å² in rutile, anatase and SrTiO₃, which is about 3% of a permittivity of 100, and 30% of one of 1,000. Equivalent axes can differ by as much. Four cases were repeated whole on finer meshes, which moved their gaps by under 1%.", "In the first 63 repeats in Quantum ESPRESSO, with other potentials, PBEsol's 1/ε differed by a median 3%. Soft crystals differed more: KTaO₃'s permittivity was about 330 here and 2,500 there, and BaO's 109 and 75.", "A doped cell is one arrangement, and not an average over them. So the arrangement, and the cell's shape, can decide the sign of a change, and of a trend with the share.", "The learned potential slightly favours polar forms. Of the first 135 cells that were searched again from another seed, two ended lower, by 1 and 4 meV per formula unit. "], "static_permittivity_normal_to_the_film": {"r²SCAN+rVV10": 14.0, "PBEsol": 14.0, "LDA": 13.5}, "static_permittivity_along_a_b_c": {"r²SCAN+rVV10": [30.7, 30.1, 26.1], "PBEsol": [32.3, 31.0, 26.3], "LDA": [27.8, 26.7, 24.2]}, "mean_static_permittivity": {"r²SCAN+rVV10": 29.0, "PBEsol": 29.9, "LDA": 26.2}, "principal_static_permittivities": {"r²SCAN+rVV10": [13.9, 26.5, 46.6], "PBEsol": [13.9, 26.5, 49.3], "LDA": [13.4, 24.4, 40.9]}, "optical_permittivity_along_a_b_c": {"PBEsol on the r²SCAN+rVV10 structure": [5.07, 4.97, 5.48], "PBEsol": [5.06, 4.94, 5.48], "LDA": [5.16, 5.03, 5.57]}, "normal to the film": {"static_permittivity's_numerical_range": {"r²SCAN+rVV10": [13.8, 14.2], "PBEsol": [13.8, 14.2], "LDA": [13.4, 13.7]}, "permittivity_between_fields_of_±1_MV_per_cm": {"r²SCAN+rVV10": 14.0, "PBEsol": 14.0, "LDA": 13.5}, "polarisation_gained_in_each_field_uC_per_cm2": {"r²SCAN+rVV10": [1.15, 1.15], "PBEsol": [1.15, 1.15], "LDA": [1.11, 1.11]}, "energy_stored_in_each_field_J_per_cm3": {"r²SCAN+rVV10": [0.58, 0.58], "PBEsol": [0.57, 0.57], "LDA": [0.55, 0.55]}}, "soft_mode_along_a_b_c_per_cm": {"r²SCAN+rVV10": [148, 190, 200], "PBEsol": [148, 205, 200], "LDA": [210, 210, 210]}, "its_share_of_the_ions'_permittivity": {"r²SCAN+rVV10": [0.11, 0.12, 0.17], "PBEsol": [0.11, 0.1, 0.12], "LDA": [0.16, 0.09, 0.14]}, "the_cell's_lowest_and_highest_optical_vibration_per_cm": {"PBEsol": [74, 834]}, "gap_eV": {"r²SCAN+rVV10": 2.96, "PBEsol": 2.61, "LDA": 2.59, "HSE06": 4.21, "dielectric-dependent hybrid": 4.42}, "dielectric-dependent_hybrid's_share_of_exact_exchange": 0.193, "space_group": {"r²SCAN+rVV10": "P1, with a polar distortion", "PBEsol": "P1, with a polar distortion", "LDA": "P1, with a polar distortion"}, "a_b_c_A": {"r²SCAN+rVV10": [5.013, 4.978, 3.178], "PBEsol": [5.07, 5.033, 3.104], "LDA": [4.989, 4.928, 3.122]}, "angles_deg": {"r²SCAN+rVV10": [85.5, 85.9, 80.7], "PBEsol": [85.9, 85.9, 79.5], "LDA": [85.7, 85.9, 80.5]}, "volume_per_formula_unit_A3": {"r²SCAN+rVV10": 38.94, "PBEsol": 38.77, "LDA": 37.67}, "mean_polar_shift_of_Ti_along_a_b_c_A": {"r²SCAN+rVV10": [0.022, 0.027, 0.074], "PBEsol": [0.028, 0.032, 0.056], "LDA": [0.02, 0.027, 0.063]}, "polarisation_of_the_ions'_shifts_by_formal_charges_uC_per_cm2": {"r²SCAN+rVV10": 11.4, "PBEsol": 9.1, "LDA": 10.2}, "as_a_film": {"normal_along_a_b_c": [0.7, 0.71, -0.05], "mean_stress_in_the_plane_GPa": {"r²SCAN+rVV10": 4.2, "PBEsol": 3.1, "LDA": 4.0}, "energy_over_the_stress-free_cell_meV_per_formula_unit": {"r²SCAN+rVV10": 20.0, "PBEsol": 14.4, "LDA": 17.9}}, "what_explains_them_in_r²SCAN+rVV10": {"by_element": {"Ti": {"mean_bond_A": 1.901, "shortest_bond_A": 1.716, "coordination": 4.7, "largest_shift_A": 0.69, "mean_PBEsol_born_charge_along_a_b_c_e": [4.8, 4.69, 5.54]}, "La": {"mean_bond_A": 2.433, "shortest_bond_A": 2.335, "coordination": 6.1, "largest_shift_A": 0.75, "mean_PBEsol_born_charge_along_a_b_c_e": [4.38, 4.19, 4.75]}, "O": {"largest_shift_A": 0.83, "mean_PBEsol_born_charge_along_a_b_c_e": [-2.5, -2.43, -2.85]}}, "framework's_bonds": {"ideal": 45, "lost": 3, "new": 3}, "cations_on_the_sites_beside_each_anion_vacancy": ["La Ti Ti"], "valence_edge": {"over_the_mean_potential_at_the_oxygen_cores_eV": 122.28, "elements'_shares": {"O": 0.96}}, "conduction_edge": {"over_the_mean_potential_at_the_oxygen_cores_eV": 125.25, "elements'_shares": {"Ti": 0.89, "O": 0.1}}}, "changes": {"from": "rutile TiO₂ with 2 La for Ti and 1 O vacancy in 8 formula units, in the lowest arrangement found, as a (110) film at 0% biaxial strain", "1000 over the static permittivity normal to the film": {"r²SCAN+rVV10": -0.6, "PBEsol": -0.5, "LDA": -0.4, "methods_agree_on_the_sign": "too close to tell"}, "1000 over the mean static permittivity": {"r²SCAN+rVV10": -7.6, "PBEsol": -3.4, "LDA": -5.6, "methods_agree_on_the_sign": "yes"}, "the permittivity between fields of ±1 MV/cm normal to the film": {"r²SCAN+rVV10": 0.1, "PBEsol": 0.1, "LDA": 0.1, "methods_agree_on_the_sign": "too close to tell"}, "the gap, in eV": {"r²SCAN+rVV10": -0.11, "PBEsol": -0.04, "LDA": -0.06, "HSE06": -0.11, "dielectric-dependent hybrid": -0.12, "methods_agree_on_the_sign": "yes"}}, "r²SCAN+rVV10_structure": {"cell_A": [[5.382, 5.376, 0.362], [4.604, -4.541, -0.018], [-5.21, -0.659, -6.52]], "fractional_positions": {"Ti": "0.4274 0.8947 0.7874; 0.1154 0.6266 0.2519; 0.8153 0.3393 0.6878; 0.1772 0.2637 0.5228; 0.6410 0.1128 0.2231; 0.5789 0.4897 0.9826", "La": "0.0708 0.9876 0.0347; 0.6358 0.7491 0.4488", "O": "0.3777 0.1857 0.7536; 0.3729 0.5696 0.7560; 0.3818 0.7573 0.5256; 0.1177 0.3563 0.3132; 0.0979 0.9453 0.3241; 0.2327 0.6050 0.1209; 0.8936 0.1017 0.7563; 0.8515 0.6407 0.7264; 0.5616 0.1765 0.4269; 0.9331 0.2646 0.5128; 0.6431 0.4019 0.1999; 0.3557 0.9970 0.9886; 0.6989 0.9998 0.9920; 0.6543 0.8009 0.1921; 0.8108 0.4843 0.9725"}}, "notes_on_the_results": {"doubts": ["The rutile cell is partly rebuilt, since its framework has 3 bonds that the ideal phase lacks.", "The dopants have one of several orientations to the film, the same at every strain. In the stress-free cell, PBEsol's permittivity is 13.9 normal to this plane, and 13.9 to 33.8 over the planes that are equivalent without dopants or distortions."]}, "run_times": ["a search with the learned potential PET-MAD, 2 runs (23 atoms): 110 to 201 s each on 16 vCPUs (AMD EPYC).", "a search with the learned potential PET-MAD (23 atoms): 146 s on 32 vCPUs (Intel Xeon).", "PBEsol relaxation in VASP, 7 runs (23 atoms): 205 to 461 s each on 16 vCPUs (AMD EPYC, Intel Xeon).", "PBEsol forces on displaced atoms in VASP, 20 runs (23 atoms): 1,088 to 1,800 s each on 16 vCPUs (AMD EPYC, Intel Xeon).", "r²SCAN+rVV10 relaxation in VASP, 5 runs (23 atoms): 910 to 1,420 s each on 16 vCPUs (AMD EPYC, Intel Xeon).", "PBEsol permittivity and Born charges by perturbation theory in VASP, 3 runs (23 atoms): 1,393 to 1,639 s each on 16 vCPUs (AMD EPYC, Intel Xeon).", "r²SCAN+rVV10 forces on displaced atoms in VASP, 24 runs (23 atoms): 549 to 1,871 s each on 16 vCPUs (AMD EPYC, Intel Xeon).", "r²SCAN+rVV10 relaxation under constant forces in VASP, 2 runs (23 atoms): 1,186 to 1,656 s each on 16 vCPUs (AMD EPYC, Intel Xeon).", "r²SCAN+rVV10 levels on a fine mesh in VASP (23 atoms): 889 s on 16 vCPUs (AMD EPYC).", "PBEsol relaxation under constant forces in VASP, 2 runs (23 atoms): 213 to 247 s each on 16 vCPUs (AMD EPYC, Intel Xeon).", "PBEsol levels on a fine mesh in VASP, 3 runs (23 atoms): 444 to 478 s each on 16 vCPUs (AMD EPYC).", "LDA relaxation in VASP, 2 runs (23 atoms): 537 to 1,185 s each on 16 vCPUs (AMD EPYC).", "LDA forces on displaced atoms in VASP, 11 runs (23 atoms): 241 to 1,541 s each on 16 vCPUs (AMD EPYC, Intel Xeon).", "LDA permittivity and Born charges by perturbation theory in VASP (23 atoms): 1,824 s on 16 vCPUs (AMD EPYC).", "LDA relaxation under constant forces in VASP, 2 runs (23 atoms): 368 to 373 s each on 16 vCPUs (AMD EPYC).", "LDA levels on a fine mesh in VASP (23 atoms): 191 s on 16 vCPUs (Intel Xeon).", "HSE06 single point in VASP, 2 runs (23 atoms): 655 s each on 32 vCPUs (AMD EPYC).", "dielectric-dependent hybrid single point in VASP (23 atoms): 646 s on 32 vCPUs (AMD EPYC).", "a relaxation with the learned potential PET-MAD (23 atoms): 42 s on 8 vCPUs (Intel Xeon)."]}